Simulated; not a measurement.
{"formula": "Mg2In8Bi", "space_group": "P4/mmm", "property": "relaxed structure and formation energy", "method": {"name": "r²SCAN", "program": "dft", "known_error": "On alloys and other crystals with few anions or none in our tests, it missed measured formation enthalpies by 0.05 eV per atom and volumes by 1.5% on average. Its competing phases and elements may have used any of our builds. Put on one zero, their energies agreed within 0.13 meV per atom in nine of ten, but about one magnetic run in fifty ended in another state."}, "notes": ["A learned potential took the relaxation's first steps, and DFT finished it. No distortion of lower symmetry was looked for, except any that an order of spins or orbitals brings, so the crystal may be unstable against one.", "The hull is built from a list of measured and predicted phases of these elements, in the same method. Most of those were relaxed by a learned potential and then loosely by DFT, which in a few left the potential's cell as it was.", "Without spin–orbit coupling, which lowers free atoms of Tl, Pb, Bi and Po, the cohesive energy is too high.", "The states at the Fermi level are averaged over about 0.1 eV.", "A label such as In1 counts that element's sites, in the structure's order.", "The formation energy is relative to hcp Mg, tetragonal In and rhombohedral Bi.", "Our list of phases has no other structure of this formula, so none was compared."], "values": {"formation_energy_eV_per_atom": -0.024, "energy_above_hull_meV_per_atom": 76, "cohesive_energy_eV_per_atom": 2.29, "band_gap_eV": 0.0, "states_at_fermi_level_per_eV_per_atom": 0.41, "unenhanced_sommerfeld_coefficient_mJ_per_K2_per_mol_of_atoms": 0.96, "density_g_per_cm3": 6.72, "volume_Å3_per_atom": 26.41, "magnetic_order": "none", "formation_energy_with_spin_orbit_eV_per_atom": -0.025, "band_gap_with_spin_orbit_eV": 0.0, "states_at_fermi_level_with_spin_orbit_per_eV_per_atom": 0.4, "dimensions_of_bonding": 3, "is_polar": false, "nearest_neighbours_Å": {"Mg–In": 3.21, "In–In": 3.22, "In–Bi": 3.26}, "neighbours": {"Mg": "12 In (4 at 3.21, 4 at 3.25 and 4 at 3.28 Å) [cuboctahedron]", "In1": "4 Mg at 3.21 Å and 8 In (4 at 3.24 and 4 at 3.26 Å) [cuboctahedron]", "In2": "8 In (4 at 3.22 and 4 at 3.26 Å) and 4 Mg at 3.25 Å [cuboctahedron]", "In3": "6 In (2 at 3.22 and 4 at 3.24 Å), 2 Bi at 3.26 Å and 2 Mg at 3.28 Å", "Bi": "8 In at 3.26 Å"}, "lowest_mixture_of_other_formulas": [{"formula": "In", "space_group": "Cmce", "share_of_atoms": 0.614, "formation_energy_eV_per_atom": -0.019, "lies_below_the_elements_reference": true, "structure_is_by_analogy": true}, {"formula": "Mg3Bi2", "space_group": "Ia-3", "share_of_atoms": 0.227, "formation_energy_eV_per_atom": -0.324, "structure_is_from": "the Materials Project"}, {"formula": "Mg2In5", "space_group": "P4/mbm", "share_of_atoms": 0.159, "formation_energy_eV_per_atom": -0.096, "structure_is_by_analogy": true}], "energy_above_that_mixture_meV_per_atom": 76}, "structure": {"cell": {"a": 4.588, "c": 13.797}, "sites": [["Mg", "2g", 0, 0, 0.3375], ["In", "2e", 0, 0.5, 0.5], ["In", "2h", 0.5, 0.5, 0.332], ["In", "4i", 0, 0.5, 0.1681], ["Bi", "1a", 0, 0, 0]], "relaxed_in": "r²SCAN", "before_relaxation": {"source": "a calculated one from the Alexandria database", "space_group": "P4/mmm", "cell": {"a": 4.691, "c": 13.668}, "sites": [["Mg", "2g", 0, 0, 0.3375], ["In", "2e", 0, 0.5, 0.5], ["In", "2h", 0.5, 0.5, 0.3338], ["In", "4i", 0, 0.5, 0.1673], ["Bi", "1a", 0, 0, 0]]}}, "notes_on_the_results": {"notes": ["The values with spin–orbit coupling rest on a further run, with no atom moved. All the others leave it out. The coupling's change in the states at the Fermi level is only rough, above all near a band's edge, since its tetrahedra aren't corrected for the bands' curvature.", "No moments survive from a start with parallel spins."]}, "run_times": {"relaxation_and_ground_state": ["The learned potential PET-MAD, first guess at the structure, which DFT may not use (11 atoms): 11 s on 4 vCPUs (AMD EPYC).", "r²SCAN single point, 4 runs (11 atoms): from 12 s (128 k-points, light settings) to 22 s (128 k-points, spin-polarised, light settings) on 4 vCPUs (AMD EPYC), summing to 64 s.", "r²SCAN relaxation (11 atoms, 128 k-points, 5 steps): 9 s on 16 vCPUs (AMD EPYC).", "r²SCAN single point with band energies (11 atoms, 144 k-points, bands at 102 k-points): 11 s on 16 vCPUs (AMD EPYC).", "r²SCAN single point with density of states (11 atoms, 147 k-points, 1,176-point k-mesh for the density of states): 11 s on 16 vCPUs (AMD EPYC).", "r²SCAN+SOC single point with density of states (11 atoms, 147 k-points, 1,176-point k-mesh for the density of states): 33 s on 16 vCPUs (AMD EPYC).", "Together these used 22 vCPU-minutes."]}}